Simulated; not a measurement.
{"formula": "Sc3SeS3", "space_group": "I4_132", "property": "pair of antisites", "of": {"defect": "S and Se on each other's sites", "charge": 0}, "method": {"name": "r²SCAN supercell, relaxed in a fixed cell", "program": "dft", "known_error": "It wasn't checked against measurement; in our tests larger cells changed it by up to 0.52 eV, and may change it by more where the two atoms aren't neighbours or leave their sites."}, "notes": ["Two nearby atoms of unlike elements, from among S and Se, were exchanged in a supercell of 56 atoms that repeats every 10.6 Å, and all atoms were relaxed in the fixed cell."], "caution": "Some of these results are doubtful; see the notes after them.", "structure": {"cell": {"a": 10.58}, "sites": [["Sc", "24g", 0.125, 0.1358, 0.3858], ["Se", "8a", 0.125, 0.125, 0.125], ["S", "24h", 0.125, 0.3694, 0.8806]], "relaxed_in": "r²SCAN", "starting_structure": "a calculated one from the Alexandria database"}, "values": {"energy_to_exchange_two_nearby_atoms_eV": -0.05}, "ground_state": {"method": "r²SCAN", "program": "dft", "energy_above_hull_meV_per_atom": 48, "magnetic_order": "none"}, "notes_on_the_results": {"notes": ["The cheapest pair is S–Se (3.70 Å), whose exchange takes −0.05 eV. Since that is below zero, the crystal is lower with some atoms exchanged than in this order.", "The mean distance to the atoms that were nearest to each site goes from 2.57 to 2.65 Å with Se on S's site (4 Sc) and from 2.76 to 2.70 Å with S on Se's site (6 Sc).", "A learned potential (PET-OMat) gave DFT its first guesses, and found no other low minimum by pushing the atoms around this pair, leaving aside any in which it goes back. Also relaxed: S–Se (3.66 Å), 0.01 eV higher. The relaxation kept any symmetry that the pair has, which may be all that stops its atoms from going back.", "The remaining notes are on the crystal's structure and ground state.", "The ground state's Fermi level lies about 1.0 eV above a gap of about 1.3 eV, with 4 electrons between them for every 28 atoms."]}, "run_times": {"this_property": ["The learned potential PET-OMat, relaxations of a supercell with an antisite pair (56 atoms, 2 defect positions): 37 s on 16 vCPUs (AMD EPYC).", "r²SCAN relaxation in a fixed cell, 3 runs (56 atoms, 3×3×3 k-mesh): from 51 s (5 steps) to 64 s (4 steps) on 16 vCPUs (AMD EPYC), summing to 3.0 min.", "r²SCAN single point, 6 runs (56 atoms): from 74 s (3×3×3 k-mesh, spin-polarised) to 2.8 min (128 k-points) on 16 vCPUs (AMD EPYC), summing to 11 min.", "r²SCAN single point, 2 runs (28 atoms): 30 s (54 k-points) and 60 s (256 k-points) on 4 vCPUs (Intel Xeon 6975P-C).", "Together these used 3.9 vCPU-hours.", "Its runs, timed or not, include those on the perfect crystal."]}}